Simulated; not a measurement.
{"formula": "SrPt2Sn2", "space_group": "P4/nmm", "property": "relaxed structure and formation energy", "method": {"name": "r²SCAN", "program": "our DFT code", "known_error": "On alloys and other crystals with few anions or none in our tests, it missed measured formation enthalpies by 0.05 eV per atom and volumes by 1.5% on average. Its competing phases and elements may have used any of our builds. Put on one zero, their energies agreed within 0.13 meV per atom in nine of ten, but about one magnetic run in fifty ended in another state."}, "notes": ["A learned potential took the relaxation's first steps, and DFT finished it. No distortion of lower symmetry was looked for, except any that an order of spins or orbitals brings, so the crystal may be unstable against one.", "The values with spin–orbit coupling rest on a further run, with no atom moved. All the others leave it out. In our tests on six compounds, our DFT code and VASP differed by 0.01 eV per atom on average in the coupling's effect on the formation energy.", "The hull is built from a list of measured and predicted phases of these elements, in the same method. Most of those were relaxed by a learned potential and then loosely by DFT, which in a few left the potential's cell as it was.", "In our tests the cohesive energies of 22 transition metals missed by 0.4 eV per atom on average, and a compound carries its elements' errors in proportion.", "The states at the Fermi level are averaged over about 0.1 eV.", "A label such as Pt1 counts that element's sites, in the structure's order.", "The formation energy is relative to fcc Sr (ferromagnetic in r²SCAN, unlike the real metal; the moments lower that metal by about 8 meV per Sr atom), fcc Pt and grey Sn.", "r²SCAN puts grey tin, the reference for Sn, about 0.1 eV per atom too far below white tin, the metal (against the real difference in Mehl et al., arXiv:2010.07168). So a metal's formation energy can be about 0.1 eV too high for each Sn atom, as our fit to measured intermetallics also finds, with a wide scatter. That changes its energy above the hull only where elemental Sn is a competing phase."], "caution": "Some of these results are doubtful; see the notes after them.", "structure": {"origin_choice": 2, "cell": {"a": 4.666, "c": 10.645}, "sites": [["Sr", "2c", 0.25, 0.25, 0.2438], ["Pt", "2a", 0.75, 0.25, 0], ["Pt", "2c", 0.25, 0.25, 0.6271], ["Sn", "2b", 0.75, 0.25, 0.5], ["Sn", "2c", 0.25, 0.25, 0.8767]], "relaxed_in": "r²SCAN", "before_relaxation": {"source": "a calculated one from the Open Quantum Materials Database", "space_group": "P4/nmm", "origin_choice": 2, "cell": {"a": 4.639, "c": 10.904}, "sites": [["Sr", "2c", 0.25, 0.25, 0.2443], ["Pt", "2a", 0.75, 0.25, 0], ["Pt", "2c", 0.25, 0.25, 0.6307], ["Sn", "2b", 0.75, 0.25, 0.5], ["Sn", "2c", 0.25, 0.25, 0.875]]}}, "values": {"formation_energy_eV_per_atom": -0.851, "energy_above_hull_meV_per_atom": 11, "cohesive_energy_eV_per_atom": 4.79, "band_gap_eV": 0.0, "states_at_fermi_level_per_eV_per_atom": 0.41, "unenhanced_sommerfeld_coefficient_mJ_per_K2_per_mol_of_atoms": 0.98, "density_g_per_cm3": 10.25, "volume_Å3_per_atom": 23.18, "magnetic_order": "none", "formation_energy_with_spin_orbit_eV_per_atom": -0.82, "band_gap_with_spin_orbit_eV": 0.0, "states_at_fermi_level_with_spin_orbit_per_eV_per_atom": 0.43, "dimensions_of_bonding": 3, "is_polar": false, "nearest_neighbours_Å": {"Pt–Sn": 2.66, "Sr–Pt": 3.49}, "neighbours": {"Sr": "8 Pt (4 at 3.49 and 4 at 3.57 Å) and 8 Sn (4 at 3.54 and 4 at 3.59 Å) [1 more Sn at 3.91 Å]", "Pt1": "4 Sn at 2.68 Å, 4 Pt at 3.30 Å and 4 Sr at 3.49 Å", "Pt2": "5 Sn (1 at 2.66 and 4 at 2.70 Å) and 4 Sr at 3.57 Å", "Sn1": "4 Pt at 2.70 Å, 4 Sn at 3.30 Å and 4 Sr at 3.59 Å [distorted cuboctahedron]", "Sn2": "5 Pt (1 at 2.66 and 4 at 2.68 Å) and 4 Sr at 3.54 Å [1 more Sr at 3.91 Å]"}, "lowest_mixture_of_other_formulas": [{"formula": "Sr6Pt11Sn12", "space_group": "Ibam", "share_of_atoms": 0.892, "formation_energy_eV_per_atom": -0.857, "structure_is_from": "the Materials Project"}, {"formula": "PtSn", "space_group": "P6_3/mmc", "share_of_atoms": 0.061, "formation_energy_eV_per_atom": -0.607, "structure_is_from": "the Materials Project"}, {"formula": "SrPt2", "space_group": "Fd-3m", "share_of_atoms": 0.046, "formation_energy_eV_per_atom": -0.946, "structure_is_from": "the Materials Project"}], "energy_above_that_mixture_meV_per_atom": -5}, "notes_on_the_results": {"notes": ["The crystal lies 11 meV per atom above another structure of this formula, one from OQMD in space group P2_1/m. That structure has a formation energy of −0.862 eV per atom and 23.2 Å³ per atom, and is listed with 10 atoms in its primitive cell. On its own mesh of k-points, that structure's gap is zero in r²SCAN.", "No lower state came from starting with parallel spins."]}, "run_times": {"relaxation_and_ground_state": ["The learned potential PET-MAD, first guess at the structure, which DFT may not use (10 atoms): 14 s on 4 vCPUs (Intel Xeon).", "Our DFT code, r²SCAN single point, 5 runs (10 atoms): from 8 s (144 k-points, light settings) to 19 s (384 k-points) on 4 vCPUs (AMD EPYC), summing to 65 s.", "Our DFT code, r²SCAN relaxation (10 atoms, 192 k-points, 6 steps): 11 s on 16 vCPUs (AMD EPYC).", "Our DFT code, r²SCAN single point with band energies (10 atoms, 196 k-points, bands at 121 k-points): 11 s on 16 vCPUs (AMD EPYC).", "Our DFT code, r²SCAN single point with density of states (10 atoms, 147 k-points, 1,176-point k-mesh for the density of states): 9 s on 16 vCPUs (AMD EPYC).", "Our DFT code, r²SCAN+SOC single point with density of states (10 atoms, 147 k-points, 1,176-point k-mesh for the density of states): 30 s on 16 vCPUs (AMD EPYC).", "Together these used 22 vCPU-minutes."]}}